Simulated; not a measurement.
{"formula": "Sr2ZrO4", "space_group": "I4/mmm", "property": "spin–orbit splittings at the band edges", "method": {"name": "r²SCAN with spin–orbit coupling", "program": "dft", "known_error": "In our tests on 11 semiconductors with no atom heavier than tellurium, r²SCAN's split-off energies were typically 5% under the measured ones (in Carrier and Wei, arXiv:cond-mat/0403409), while its gaps are usually too narrow, and its spin splittings have had only one test against measurement (Sakano et al., arXiv:1205.3005)."}, "notes": ["The bands, and so the gap, were made self-consistent with spin–orbit coupling, with no atom moved.", "The crystal has an inversion, which with time reversal keeps every level twofold, so no band's spins are split.", "Coordinates of k are in the reciprocal axes of the conventional cell.", "The remaining notes are on the crystal's structure and ground state.", "The gap in r²SCAN is typically 20 to 30% too narrow, by our tests."], "caution": "The crystal's structure or ground state is in some doubt; see the notes after the results.", "values": {"r²SCAN_gap_without_the_coupling_eV": 3.77, "r²SCAN_gap_with_the_coupling_eV": 3.77, "valence_top_at": "zone-boundary point k = (0.5, 0.5, 0)", "conduction_bottom_at": "Γ", "valence_spin_splitting_meV": 0, "valence_spin_splitting_coefficient_α_eV_Å": 0, "conduction_spin_splitting_meV": 0, "conduction_spin_splitting_coefficient_α_eV_Å": 0}, "structure": {"cell": {"a": 4.12, "c": 12.752}, "sites": [["Sr", "4e", 0, 0, 0.3528], ["Zr", "2a", 0, 0, 0], ["O", "4c", 0, 0.5, 0], ["O", "4e", 0, 0, 0.1653]], "relaxed_in": "r²SCAN", "starting_structure": "a calculated one from the Materials Project"}, "ground_state": {"method": "r²SCAN", "program": "dft", "energy_above_hull_meV_per_atom": 34, "magnetic_order": "none"}, "notes_on_the_results": {"notes": ["Without the coupling, neither edge is a threefold level that lies clear of the other bands, so no split-off energy is given.", "The remaining notes are on the crystal's structure and ground state.", "Another structure of this formula, one built by analogy in space group P4_2/ncm, lies 20 meV per atom below the crystal."]}, "run_times": {"this_property": ["r²SCAN+SOC single point with band energies (7 atoms, 100 k-points, with a search for the band edges over many further k-points): 7 s on 16 vCPUs (AMD EPYC)."]}}